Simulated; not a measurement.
{"formula": "SrN2", "space_group": "I4/mmm", "property": "Bader charges", "method": {"name": "r²SCAN, with Bader's analysis of the density", "program": "our DFT code", "known_error": "In our tests on over 100 crystals, our DFT code's and VASP's mean charges of an element differed by 0.01 e in the median, and by about 0.3 e at most, in perchlorates, where our DFT code's match a calculation with all the electrons."}, "notes": ["A Bader charge is not an oxidation state: in a salt it's usually smaller, and in an alloy it also counts how the atoms share the space.", "Our own script averages the atoms' charges, and gives any maximum of the density on a bond between two like atoms of a non-metal or metalloid to those atoms.", "Electrons between the atoms, as in an electride, count as an atom's unless the density has a maximum there.", "The remaining notes are on the crystal's structure and ground state.", "The measured crystal that matches it was made under high pressure, and may be only metastable at normal pressure.", "r²SCAN makes azides too stable beside N₂. So an azide can seem stable though the real one would release energy by giving off N₂."], "caution": "The crystal's structure or ground state is in some doubt; see the notes after the results.", "structure": {"cell": {"a": 3.832, "c": 6.302}, "sites": [["Sr", "2a", 0, 0, 0], ["N", "4e", 0, 0, 0.4001]], "relaxed_in": "r²SCAN", "starting_structure": "a measured one from the Crystallography Open Database"}, "values": {"mean_charges_e": {"Sr": 1.54, "N": -0.77}, "mean_basin_volumes_Å3": {"Sr": 16.9, "N": 14.7}}, "ground_state": {"method": "r²SCAN", "program": "our DFT code", "energy_above_hull_meV_per_atom": 0, "magnetic_order": "antiferromagnetic"}, "notes_on_the_results": {"notes": ["The remaining notes are on the crystal's structure and ground state.", "Only some starts reach its moments, and DFT often gives such a metal moments that the real one lacks, so this one's may not be real.", "The ground state's bands, in r²SCAN, touch or overlap only slightly, and that functional can close a real gap."]}, "run_times": {"this_property": ["Our DFT code, r²SCAN single point with Bader charges (6 atoms, 968 k-points, spin-polarised): 8 s on 4 vCPUs (AMD EPYC)."]}}